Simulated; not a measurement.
{"formula": "ScPoBr", "space_group": "Pmmn", "property": "phonon spectrum", "method": {"name": "harmonic phonons by finite displacements in r²SCAN+rVV10", "program": "The DFT code for the forces and phonopy 4.13 for the interpolation, with our own scripts for the force constants and sums", "known_error": "In our tests of r²SCAN on insulators without moments, the highest optical frequency at Γ, without any longitudinal shift, was typically 1.3% from the measured one (91 crystals) and the entropy at 298 K 1.2% (62), with nine in ten within about 6 and 4%, but one soft polar mode was 30% too low."}, "notes": ["The force constants are from frozen waves at 8 distinct wavevectors, on a superlattice that is at least 7 Å across.", "The LO–TO splitting is from Born charges and ε∞ found by perturbation theory with r²SCAN.", "The optical frequencies at Γ are without the shift of the longitudinal modes.", "The sums over the modes are given whether or not the crystal survives to each temperature, and leave out anharmonicity and thermal expansion.", "An instability between the calculated wavevectors could be missed, as could a weak one to a uniform strain.", "The Debye temperature is that of a Debye spectrum with the same mean frequency, and can lie far from the usual one, which rests on the sound waves.", "The dispersion's lines are in the reciprocal axes of the conventional cell, and run from Γ up to the wave that doubles the primitive cell. A point with * is interpolated, which is least sure for the lowest branches, and can make a real mode imaginary. At ζ = 0 the longitudinal modes have their shift for that direction. On a superlattice under 10 Å across, a low mode with * can be off by half or more, as one was in our test of HfVGe.", "Wavevectors q are in the reciprocal axes of the conventional cell.", "The vibrations are calculated without spin–orbit coupling, which can shift them with such heavy atoms.", "The remaining notes are on the crystal's structure and ground state.", "Nearly all the compounds of Po from which the hull is built are copies of like elements' compounds, so a missing competing phase is likelier than usual.", "The ground state's two gaps alone don't show whether spin–orbit coupling has inverted the bands.", "Without spin–orbit coupling, the gap in r²SCAN+rVV10 of a compound of Pb, Bi or Po can be far wider than the real one, as it is in PbTe and Bi₂Te₃.", "With spin–orbit coupling a gap in r²SCAN+rVV10 is usually too narrow, unless the bands are inverted, so it needn't be nearer the real one than the gap without."], "caution": "Some of these results are doubtful; see the notes after them.", "values": {"has_imaginary_modes": null, "highest_frequency_cm-1": 265, "optical_frequencies_at_gamma_cm-1": [43, 47, 55, 70, 73, 81, 90, 120, 123, 153, 156, 166, 176, 241, 251], "highest_longitudinal_frequency_at_gamma_cm-1": 261, "frequencies_at_zone_boundary_cm-1": {"q = (0, 0, 1/2)": [4, 12, 33, 46, 51, 52, 72, 73, 80, 91, 116, 122, 153, 156, 167, 176, 253, 260], "q = (0, 1/2, 0)": [31, 31, 39, 39, 67, 67, 87, 87, 98, 98, 124, 124, 172, 172, 189, 189, 259, 259], "q = (0, 1/2, 1/2)": [38, 38, 40, 40, 70, 70, 87, 87, 97, 97, 121, 121, 172, 172, 183, 183, 264, 264], "q = (1/2, 1/2, 1/2)": [55, 55, 71, 71, 72, 72, 95, 95, 111, 111, 122, 122, 176, 176, 179, 179, 255, 255], "q = (1/2, 0, 0)": [55, 55, 60, 60, 63, 63, 75, 75, 109, 109, 120, 120, 150, 150, 177, 177, 249, 249], "q = (1/2, 0, 1/2)": [55, 55, 60, 60, 63, 63, 72, 72, 111, 111, 122, 122, 150, 150, 177, 177, 244, 244], "q = (1/2, 1/2, 0)": [56, 56, 70, 70, 75, 75, 95, 95, 108, 108, 122, 122, 173, 173, 178, 178, 263, 263]}, "dispersion_cm-1": {"(ζ, 0, 0)": {"ζ = 0": [0, 0, 0, 43, 47, 55, 70, 73, 81, 90, 120, 123, 153, 156, 176, 237, 241, 251], "ζ = 1/8*": [16, 19, 32, 51, 54, 58, 69, 73, 86, 95, 118, 121, 153, 155, 188, 234, 240, 242], "ζ = 1/4*": [32, 37, 48, 54, 66, 68, 71, 72, 96, 104, 115, 118, 151, 153, 203, 218, 222, 247], "ζ = 3/8*": [48, 50, 54, 59, 62, 68, 73, 78, 103, 110, 116, 120, 150, 151, 186, 191, 238, 252], "ζ = 1/2": [55, 55, 60, 60, 63, 63, 75, 75, 109, 109, 120, 120, 150, 150, 177, 177, 249, 249]}, "(0, ζ, 0)": {"ζ = 0": [0, 0, 0, 43, 47, 55, 73, 74, 81, 90, 120, 123, 153, 166, 176, 241, 246, 251], "ζ = 1/8*": [6, 12, 27, 42, 47, 60, 75, 79, 82, 89, 121, 121, 156, 167, 176, 236, 243, 258], "ζ = 1/4*": [16, 23, 39, 46, 52, 64, 77, 83, 89, 95, 119, 122, 162, 168, 175, 223, 248, 262], "ζ = 3/8*": [25, 32, 35, 43, 65, 66, 85, 85, 88, 104, 121, 123, 170, 172, 174, 207, 254, 262], "ζ = 1/2": [31, 31, 39, 39, 67, 67, 87, 87, 98, 98, 124, 124, 172, 172, 189, 189, 259, 259]}, "(0, 0, ζ)": {"ζ = 0": [0, 0, 0, 43, 47, 55, 70, 73, 81, 90, 120, 124, 153, 156, 166, 176, 251, 261], "ζ = 1/8*": [1, 5, 12, 44, 47, 54, 70, 73, 81, 90, 120, 124, 153, 156, 166, 176, 252, 261], "ζ = 1/4*": [3, 8, 23, 47, 47, 53, 71, 73, 80, 90, 118, 123, 153, 156, 166, 176, 252, 260], "ζ = 3/8*": [4, 11, 31, 46, 50, 52, 71, 73, 80, 91, 116, 123, 153, 156, 167, 176, 253, 260], "ζ = 1/2": [4, 12, 33, 46, 51, 52, 72, 73, 80, 91, 116, 122, 153, 156, 167, 176, 253, 260]}}, "density_of_states": {"bin_width_cm-1": 20, "percent_of_modes": [1, 5, 16, 17, 11, 14, 3, 5, 8, 4, 4, 4, 8, 1]}, "mean_frequency_cm-1": 119, "mean_frequency_by_element_cm-1": {"Sc": 180, "Po": 77, "Br": 100}, "debye_temperature_of_the_mean_frequency_K": 228, "widest_gap_cm-1": 25, "branch_groups": [{"branches": 12, "range_cm-1": [0, 125], "kinetic_energy_percent": {"Po": 47, "Br": 44}}, {"branches": 6, "range_cm-1": [150, 265], "kinetic_energy_percent": {"Sc": 81, "Br": 13}}], "zero_point_energy_meV_per_atom": 22.1, "vibrational_free_energy_meV_per_atom": {"50 K": 21, "100 K": 14, "200 K": -15, "298 K": -54, "600 K": -220, "1000 K": -499}, "vibrational_entropy_J_per_K_mol_atoms": {"50 K": 8.0, "100 K": 19.0, "200 K": 33.9, "298 K": 43.3, "600 K": 60.5, "1000 K": 73.1}, "isochoric_heat_capacity_J_per_K_mol_atoms": {"50 K": 12.1, "100 K": 19.2, "200 K": 23.1, "298 K": 24.1, "600 K": 24.7, "1000 K": 24.9}, "isochoric_specific_heat_at_298_K_J_per_g_K": 0.216, "mean_on_site_force_constant_N_per_m": {"Sc": 95, "Po": 88, "Br": 58}, "rms_displacement_along_one_axis_at_298_K_Å": null, "rms_displacement_along_one_axis_at_0_K_Å": null, "rms_displacement_by_axis_at_298_K_Å": null}, "structure": {"origin_choice": 2, "cell": {"a": 3.989, "b": 5.972, "c": 7.976}, "sites": [["Sc", "2a", 0.25, 0.25, 0.1394], ["Po", "2b", 0.25, 0.75, 0.1406], ["Br", "2b", 0.25, 0.75, 0.6371]], "relaxed_in": "r²SCAN+rVV10", "starting_structure": "a guess, made by putting other elements into another crystal's structure, with its cell estimated from like compounds, by learned potentials and a fit to DFT's volumes"}, "ground_state": {"method": "r²SCAN+rVV10", "program": "dft", "energy_above_hull_meV_per_atom": 32, "magnetic_order": "none"}, "notes_on_the_results": {"notes": ["The mode of 4 cm⁻¹ at q = (0, 0, 1/2) is within the calculation's noise of zero, and so might be imaginary.", "The zone's boundary is listed only where a wave doubles the cell. The softest mode there has 64% of its kinetic energy on Po, 23% on Br and 13% on Sc, and moves the atoms mostly along a.", "A mode at Γ or on the zone's boundary is too soft, beside the calculation's noise, to be sure of its frequency or that it's real, so the displacements are unsettled and may be far off, and the sums at 50 to 200 K are less sure than the rest."]}, "run_times": {"this_property": ["r²SCAN+rVV10 single point (6 atoms, 384 k-points): 1.7 min on 4 vCPUs (Intel Xeon).", "r²SCAN+rVV10 single point, 27 runs: from 39 s (6 atoms, 384 k-points) to 4.1 min (12 atoms, 192 k-points) on 16 vCPUs, summing to 68 min.", "r²SCAN DFPT permittivity and Born charges with their ground state (6 atoms, 210 k-points, 1,280-point k-mesh for the field's response in a reduced basis, 6,552-point k-mesh for the sum of the electric susceptibility): 4.8 min on 16 vCPUs (Intel Xeon).", "phonopy, phonon spectrum and thermal properties from given force constants (6 atoms): 2 s on 4 vCPUs (AMD EPYC).", "phonopy, phonon density of states from given force constants (6 atoms): 2 s on 4 vCPUs (AMD EPYC).", "phonopy, phonon dispersion from given force constants (6 atoms): 2 s on 4 vCPUs (AMD EPYC).", "Together these used 20 vCPU-hours."]}}